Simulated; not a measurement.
{"formula": "Y3AgGa2", "space_group": "P4/mmm", "property": "optical response and colour of a metal", "method": {"name": "r²SCAN", "program": "dft", "known_error": "In our tests on 21 metals, its reflectance near 633 nm missed the measured one by 4 percentage points in the median, but by 19 to 28 in copper, TiN and AuAl₂, and in an earlier test by 38 in VN."}, "notes": ["The spectrum is that of independent particles, without local fields or spin–orbit coupling. The free electrons' damping isn't calculated, but taken as 0.1 eV. The transitions between bands are smeared by 0.1 eV, and their lifetimes, which would smooth peaks and dips, are left out.", "A reflectance is a flat surface's at normal incidence, and the colour is that of its mirror reflection in daylight. They and ε are means over polarisations. The film is free-standing and has that mean ε, and the sunlight is AM1.5G. The sphere is far smaller than the wavelength, and a value for a range is a mean over photon energy.", "The lowest plasmon is taken as the first energy at which ε₁ rises through zero with an ε₂ under 2, or under 5 if that zero is sharp. The strongest peak of energy loss can lie far higher. Over 8 eV ε₁ often grazes zero, so the plasmon can be many eV wide, and another zero could have counted. Its energy hasn't been tested against measurement."], "values": {"unscreened_plasma_energy_of_free_electrons_eV": 3.18, "least_unscreened_plasma_energy_over_polarisations_eV": 2.69, "polarisation_of_plasmon_and_onset": "across c", "lowest_plasmon_eV": 12.94, "interband_onset_eV": null, "reflectance_percent": {"450 nm": 61, "550 nm": 60, "633 nm": 59, "650 nm": 59}, "permittivity_at_633_nm": {"ε1": -2.2, "ε2": 27}, "interband_ε2": {"0.5 eV": 29, "0.75 eV": 24, "1 eV": 32, "1.25 eV": 33, "1.5 eV": 32, "2 eV": 26, "3 eV": 10, "5 eV": 5.9}, "plasmonic_quality_−ε1/ε2_at_633_nm": 0.08, "colour_CIELAB": {"L*": 82, "a*": 1, "b*": -1, "C*": 1}, "sunlight_absorbed_by_an_opaque_piece_percent": 41, "daylight_through_a_10_nm_film_percent": 20, "width_of_hyperbolic_range_eV": 0.0, "absorption_of_a_small_sphere_in_water_um2_per_um3": {"400 to 700 nm": 15, "700 to 1350 nm": 4.0}, "mean_interband_ε2_from_800_to_2500_nm": 30}, "structure": {"cell": {"a": 3.543, "c": 11.057}, "sites": [["Y", "1a", 0, 0, 0], ["Y", "2g", 0, 0, 0.33], ["Ag", "1d", 0.5, 0.5, 0.5], ["Ga", "2h", 0.5, 0.5, 0.169]], "relaxed_in": "r²SCAN", "starting_structure": "a calculated one from the Alexandria database"}, "ground_state": {"method": "r²SCAN", "program": "dft", "energy_above_hull_meV_per_atom": 75, "magnetic_order": "none"}, "notes_on_the_results": {"notes": ["The free electrons' plasma energy is 3.18 eV (3.4 across c and 2.7 along c). The plasmon is given for light polarised across c, where the crystal conducts best. That polarisation's ε₁ first rises through zero at 0.61 eV, but with an ε₂ of 31 that is too damped to count as a plasmon. The lowest zero that is sharp, or has little loss, is the plasmon at 12.94 eV.", "Up to 8 eV, the mean ε₂ of the transitions between bands has local peaks of 34 at 1.3 eV and 6.5 at 6.0 eV. For light polarised across c, the ε₂ of the transitions between bands is already over 1 at 0.3 eV, the lowest energy that is looked at, so no onset is given. A clear window, in which it stays under 1 just above the plasmon, is looked for only where the plasmon lies under 5 eV.", "At 633 nm, depending on the polarisation, it reflects 62% across c and 55% along c, a contrast of 7 points.", "The absorption of a small sphere of it in water has no strong, clear peak between 0.5 and 5 eV, but rises to 82 μm² per μm³ by 5 eV. The sphere's plasmon needs ε₁ near −3.5 and a small ε₂.", "From 5.29 eV to 5.62 eV, ε₁ is negative for one polarisation and positive for another, and that is the widest of several such stretches. But to count as hyperbolic it has to be larger in size than ε₂ in both, and no such range is 0.05 eV wide. Within that stretch it comes nearest at 5.48 eV, where ε is −1.4 + 5.1i across c and 0.25 + 5.8i along c."]}, "run_times": {"this_property": ["r²SCAN single point with independent-particle optics (6 atoms, 432 k-points, 96 bands, k·p interpolation between the k-points): 53 s on 4 vCPUs (Intel Xeon)."]}}